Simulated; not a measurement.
{"formula": "SrAu2Zn4", "space_group": "P4_2/mnm", "property": "orbital make-up of the electronic states", "method": {"name": "r²SCAN, with Löwdin's projections of the states", "program": "our DFT code", "known_error": "In our tests on 61 crystals, our DFT code and VASP agreed within 0.05 eV on a centre and 1 point on a share nine times in ten, but another choice of orbitals often changes a share by 10 to 60% of itself, and typically moves a centre by 0.1 eV, or by 0.3 for an early metal's d and 0.7 for a metal's p."}, "notes": ["Our DFT code projects the states on free atoms' orbitals, made orthogonal by Löwdin's method, and our own script averages over energy, so counts and shares are approximate.", "A shell's centre is the mean energy of the middle 80% of its filled states, over all its element's atoms, and its marks are the means around their 10% and 90% points. Its count includes its share of the bonds, so a formally empty shell has one too.", "In our tests against measurement (in arXiv:1505.05245 and arXiv:2007.11150), r²SCAN put the d states of Zn and Cd 1.6 to 3.2 eV too high.", "Energies are from the Fermi level, and states are counted down to −12 eV, or −17 for Zn 3d. A shell may have gaps between its marks, so its centre is a mean and needn't be a level. Weight in a distant band can pull a mark far out, and the centre too.", "Densities of states are of both spins, and are converged to about 5%, except beside narrow peaks and in dips. Those at the Fermi level are averaged over about 0.1 eV, so beside a steep edge they take in its tail.", "The empty d shell of Sr is projected on for the shares, and not for the counts.", "The d shell of Sr is wide enough to take in part of the neighbours' states, so its weight at the Fermi level can be too high.", "These states are calculated without spin–orbit coupling, which would split Au 5d."], "caution": "Some of these results are doubtful; see the notes after them.", "structure": {"cell": {"a": 7.834, "c": 4.264}, "sites": [["Sr", "2a", 0, 0, 0], ["Au", "4f", 0.2826, 0.2826, 0], ["Zn", "8i", 0.1469, 0.5902, 0]], "relaxed_in": "r²SCAN", "starting_structure": "a calculated one from the Alexandria database"}, "values": {"filled_shells": {"Au 5d": {"electrons_per_atom": 9.8, "centre_eV": -5.18, "lower_mark_eV": -6.7, "upper_mark_eV": -4.5}, "Zn 3d": {"electrons_per_atom": 10.0, "centre_eV": -7.67, "lower_mark_eV": -8.1, "upper_mark_eV": -7.0}}, "states_at_the_fermi_level_per_eV_per_atom": 0.33, "mean_states_per_eV_per_atom_in_ranges_from_the_fermi_level": {"−1.5 to 0 eV": 0.3, "−0.3 to 0 eV": 0.31, "0 to 0.3 eV": 0.3, "0 to 1.5 eV": 0.32}, "shares_at_the_fermi_level_percent": {"Sr 4d": 23, "Au 5d": 4, "Zn 3d": 1, "the rest": 71}, "states_at_the_fermi_level_per_eV_per_atom_of_its_element": {"Sr 4d": 0.54, "Au 5d": 0.049, "Zn 3d": 0.007}}, "ground_state": {"method": "r²SCAN", "program": "our DFT code", "energy_above_hull_meV_per_atom": 8, "magnetic_order": "none"}, "notes_on_the_results": {"notes": ["Within 1.5 eV of the Fermi level the density of states, per eV and atom and averaged over about 0.1 eV, is highest (0.39) at +1.00 eV. Within 1.5 eV of the Fermi level it is lowest (0.26) at +1.35 eV.", "The rest of the states lies in shells that aren't named, such as most elements' outer s, or in no orbital, as between the atoms. At the Fermi level it is so large that the named shells are a poor description. Most metals' empty p shells aren't projected on, so their neighbours' counts and shares take in part of that weight."]}, "run_times": {"this_property": ["Our DFT code, r²SCAN single point with density of states, 2 runs (14 atoms, 200 k-points, 1,296-point k-mesh for the density of states): 28 to 29 s each on 16 vCPUs (AMD EPYC).", "Of these, the runs added for the analysis of the shells (methods run: r²SCAN) used 7.5 vCPU-minutes.", "Of these, the runs added for the analysis of the Fermi level (methods run: r²SCAN) used 7.7 vCPU-minutes.", "A calculation may also rest on runs that weren't added for it."]}}